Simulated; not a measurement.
{"material": "amorphous Al₅₅La₃₂Si₁₃ oxide", "family": "amorphous high-κ oxides", "design": {"base": "Al", "second": "Si", "second_percent": 13, "third": "La", "third_percent": 32, "fourth": null, "fourth_percent": 0, "nitrogen": 0}, "nominal_atomic_percent": {"Al": 21.44, "La": 12.48, "O": 61.01, "Si": 5.07}, "method": "The learned potential PET-MAD-S 1.6 cooled 6 melts of about 100 atoms (starting temperature 3500 to 3900 K) at 76 to 85 K/ps, with its pressure corrected to DFT's, to 45% of their starting temperature, and then to 300 K in a few ps. r²SCAN+rVV10 then relaxed each glass's atoms and volume at 0 K. Springs kept the hot anions from pairing. So fast a quench leaves more disorder than a real glass has, and the composition may really crystallise or unmix. VASP then calculated the cells in r²SCAN+rVV10 at one k-point, without spin. A cell counts as relaxed if no force is over 0.15 eV/Å. A learned potential proposes how the ions follow a strain or a field, and directions in which it slides are pinned. That can leave one cell's modulus a fifth too high. The moduli are Voigt's averages, an upper bound. Neighbours are counted within 1.32 times the cation's usual distance to its three nearest anions, and their means are over the cations. The mean bond length averages each kind of bond's median. The formation energy is from the elements' crystals and molecules, whose runs had their own cutoff and k-meshes, with no correction. ε∞ and the Born charges are plain r²SCAN's. The spectrum is VASP's r²SCAN+U, with a U of 3 eV on La's 4f shell, in Dudarev's form. It is of independent electrons on a 2×2×2 mesh, with the empty bands raised by HSE06's shift from r²SCAN+U's levels. Tauc's line is fitted where α is 30,000 to 200,000 per cm, and no gap is given where it ends well below the cells' lowest transitions. The index is at 633 nm, from ε∞ in a finite field, with that spectrum's dispersion.", "check_against_measurements": {"summary": "Against measurements on dense films and bulk glasses of oxides and oxynitrides, this method's mean error, and its root-mean-square error in a change, were: density 1% low and 5% (45 cases); Young's modulus 18% low and 21% (29 cases); index 1% high and 3% (34 cases); dielectric constant κ 3% low and 37% (76 cases); Tauc gap 13% low and 23% (31 cases, and 1 with no value). Over amorphous materials of all sorts, they were 1% high and 2% for 50 bond lengths, and 1% high and 13% for 53 coordination numbers. No formation energy or thermal conductivity was compared. Those cases had no U on La, so the Tauc gap and the index with it haven't been compared with measurements.", "properties": {"density": {"bar": "met", "least_change_taken_as_resolved": "12%"}, "Young's modulus": {"bar": "missed, with an error in a change of 21% (23% among films), against a bar of 11% and 64% for predicting no change", "least_change_taken_as_resolved": "26%"}, "refractive index": {"bar": "missed, with an error in a change of 4.1% among films, against a bar of 3.5% and 19% for predicting no change", "least_change_taken_as_resolved": "7%"}, "dielectric constant κ": {"bar": "missed, with an error in a change of 37% (45% among films), against a bar of 15% and 90% for predicting no change", "least_change_taken_as_resolved": "57%"}, "Tauc gap": {"bar": "missed, with an error in a change of 23%, against a bar of 9% and 39% for predicting no change", "least_change_taken_as_resolved": "26%"}, "mean bond length": {"bar": "missed, with an error in a change of 2.7% among films, against a bar of 2% and 22% for predicting no change", "least_change_taken_as_resolved": "4%"}, "mean coordination number": {"bar": "missed, with an error in a change of 13% (15% among films), against a bar of 10% and 69% for predicting no change", "least_change_taken_as_resolved": "17%"}}}, "known_limit": "In the comparison with measurements, five of nine films with much La or Zr had a calculated κ of 1.6 to 1.8 times the measured one, though two of LaLuO₃ had a third too little. So a rise in κ that comes from adding either may not be real.", "density_g_per_cm3": {"mean": 4.288, "standard_error": 0.039, "cells": 6}, "youngs_modulus_gpa": {"mean": 96.333, "standard_error": 2.292, "cells": 6}, "refractive_index": {"mean": 1.794, "standard_error": 0.007, "cells": 4}, "static_dielectric_constant": {"mean": 14.221, "standard_error": 0.987, "cells": 4}, "tauc_gap_ev": {"mean": 5.921, "standard_error": 0.071, "cells": 4}, "mean_coordination": {"mean": 5.154, "standard_error": 0.051, "cells": 6}, "mean_bond_length_angstrom": {"mean": 2.094, "standard_error": 0.008, "cells": 6}, "formation_energy_ev_per_atom": {"mean": -3.394, "standard_error": 0.003, "cells": 6}, "reuss_lower_bound_on_youngs_modulus_gpa": 87.038, "neighbours": {"Al": {"O": {"number": 4.24, "median_distance_angstrom": 1.77}}, "La": {"O": {"number": 7.173, "median_distance_angstrom": 2.528}}, "O": {"Al": {"number": 1.495, "median_distance_angstrom": 1.77}, "La": {"number": 1.47, "median_distance_angstrom": 2.528}, "Si": {"number": 0.331, "median_distance_angstrom": 1.628}}, "Si": {"O": {"number": 4.033, "median_distance_angstrom": 1.628}}}, "spectrum": {"note": "Near and below the gap it includes the defect states that so fast a quench leaves.", "photon_energy_ev": [4.9, 5.4, 5.9, 6.4, 6.9, 7.4, 7.9, 8.4, 8.9], "epsilon_2": [0.0, 0.002, 0.039, 0.181, 0.568, 1.227, 2.069, 2.878, 3.358]}, "notes_on_the_results": {"remarks": ["HSE06's highest filled and lowest empty levels at Γ, which may be a defect's, lie 5.48, 5.29, 5.56, 5.71 eV apart in the cells. It puts the six levels on each side of the gap 1.14 eV further apart, on average, than r²SCAN+U does.", "Tauc's line is fitted to the cells' mean r²SCAN+U spectrum of independent electrons, raised by that much, where α is 30,000 to 200,000 cm⁻¹. α first reaches 10,000 cm⁻¹ at 6.10 eV and 100,000 cm⁻¹ at 7.00 eV.", "The cells' own indices are 1.808, 1.785, 1.805, 1.778, and those cells' mean density is 4.310 g/cm³."]}, "run_times": ["melt and quench on the learned potential PET-MAD-S 1.6 (with VASP's single points, to correct its pressure), 6 runs (100 atoms): 5,742 to 7,911 s each on 4 vCPUs (AMD EPYC).", "r²SCAN+rVV10 relaxation in VASP, 6 runs (100 atoms): 354 to 880 s each on 16 vCPUs (AMD EPYC, Intel Xeon).", "r²SCAN response to a field in VASP, 4 runs (100 atoms): 1,136 to 1,348 s each on 16 vCPUs (AMD EPYC, Intel Xeon).", "r²SCAN+rVV10 force constants in VASP, 4 runs (100 atoms): 361 to 987 s each on 16 vCPUs (AMD EPYC).", "r²SCAN+rVV10 elastic constants in VASP, 6 runs (100 atoms): 1,123 to 2,108 s each on 16 vCPUs (AMD EPYC, Intel Xeon).", "HSE06 levels in VASP, 4 runs (100 atoms): 117 to 218 s each on 16 vCPUs (AMD EPYC, Intel Xeon).", "r²SCAN response to a field in VASP (again, by damped steps, as the Born charges had missed their sum rule) (100 atoms): 1,618 s on 16 vCPUs (AMD EPYC).", "r²SCAN+U levels in VASP, 4 runs (100 atoms): 143 to 261 s each on 4 vCPUs (AMD EPYC, Intel Xeon).", "r²SCAN+U optical spectrum in VASP, 4 runs (100 atoms): 436 to 672 s each on 16 vCPUs (AMD EPYC, Intel Xeon)."]}